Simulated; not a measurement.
{"formula": "Sc2Pd2Zn", "space_group": "Immm", "property": "orbital make-up of the electronic states", "method": {"name": "r²SCAN, with Löwdin's projections of the states", "program": "our DFT code", "known_error": "In our tests on 61 crystals, our DFT code and VASP agreed within 0.05 eV on a centre and 1 point on a share nine times in ten, but another choice of orbitals often changes a share by 10 to 60% of itself, and typically moves a centre by 0.1 eV, or by 0.3 for an early metal's d and 0.7 for a metal's p."}, "notes": ["Our DFT code projects the states on free atoms' orbitals, made orthogonal by Löwdin's method, and our own script averages over energy, so counts and shares are approximate.", "A shell's centre is the mean energy of the middle 80% of its filled states, over all its element's atoms, and its marks are the means around their 10% and 90% points. Its count includes its share of the bonds, so a formally empty shell has one too.", "In our tests against measurement (in arXiv:1505.05245 and arXiv:2007.11150), r²SCAN put the d states of Zn and Cd 1.6 to 3.2 eV too high.", "Energies are from the Fermi level, and states are counted down to −12 eV, or −17 for Sc 3d and Zn 3d. A shell may have gaps between its marks, so its centre is a mean and needn't be a level. Weight in a distant band can pull a mark far out, and the centre too.", "Densities of states are of both spins, and are converged to about 5%, except beside narrow peaks and in dips. Those at the Fermi level are averaged over about 0.1 eV, so beside a steep edge they take in its tail.", "The rest of the states lies in shells that aren't named, such as most elements' outer s, or in no orbital, as between the atoms. Most metals' empty p shells aren't projected on, so their neighbours' counts and shares take in part of that weight.", "The d shell of Sc is wide enough to take in part of the neighbours' states, so its weight in the filled states and at the Fermi level can be too high."], "structure": {"cell": {"a": 4.249, "b": 5.532, "c": 7.647}, "sites": [["Sc", "4i", 0, 0, 0.2988], ["Pd", "4g", 0, 0.2637, 0], ["Zn", "2b", 0, 0.5, 0.5]], "relaxed_in": "r²SCAN", "starting_structure": "a calculated one from the Alexandria database"}, "values": {"filled_shells": {"Sc 3d": {"electrons_per_atom": 1.8, "centre_eV": -2.15, "lower_mark_eV": -4.8, "upper_mark_eV": -0.2}, "Pd 4d": {"electrons_per_atom": 9.3, "centre_eV": -3.81, "lower_mark_eV": -4.9, "upper_mark_eV": -2.6}, "Zn 3d": {"electrons_per_atom": 10.0, "centre_eV": -7.35, "lower_mark_eV": -7.5, "upper_mark_eV": -7.0}}, "states_at_the_fermi_level_per_eV_per_atom": 0.63, "mean_states_per_eV_per_atom_in_ranges_from_the_fermi_level": {"−1.5 to 0 eV": 0.45, "−0.3 to 0 eV": 0.6, "0 to 0.3 eV": 0.64, "0 to 1.5 eV": 0.97}, "shares_at_the_fermi_level_percent": {"Sc 3d": 59, "Pd 4d": 8, "the rest": 33}, "states_at_the_fermi_level_per_eV_per_atom_of_its_element": {"Sc 3d": 0.93, "Pd 4d": 0.12, "Zn 3d": 0.009}}, "ground_state": {"method": "r²SCAN", "program": "our DFT code", "energy_above_hull_meV_per_atom": 49, "magnetic_order": "none"}, "notes_on_the_results": {"notes": ["Within 1.5 eV of the Fermi level the density of states, per eV and atom and averaged over about 0.1 eV, is highest (1.28) at +1.40 eV. Within 1.5 eV of the Fermi level it is lowest (0.29) at the lower end of that range."]}, "run_times": {"this_property": ["Our DFT code, r²SCAN single point with density of states (5 atoms, 11×11×11 k-mesh, 19×19×19 k-mesh for the density of states): 30 s on 16 vCPUs (AMD EPYC)."]}}